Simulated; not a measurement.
{"formula": "ZrSi", "space_group": "Pnma", "property": "dilute substitutional solute", "of": {"solute": "P"}, "method": {"name": "r²SCAN supercell, relaxed in a fixed cell and corrected for its strain", "program": "dft", "known_error": "In pure non-magnetic metals, plain r²SCAN missed 22 measured heats of solution by 0.13 eV on average and up to 0.5, 32 changes of volume by 0.6 Å³ and up to 3.8, with transition metals' the worst, and 18 bindings with a vacancy by 0.07 eV and up to 0.2, and all three heats at saturation were 0.3 to 0.7 eV too high; no compound was checked."}, "notes": ["One atom of P took the place of one of Si or Zr in a supercell of 48 atoms that repeats every 9.6 Å, and the atoms were relaxed in the fixed cell. Each of two unlike sites was calculated."], "structure": {"cell": {"a": 7.006, "b": 3.794, "c": 5.317}, "sites": [["Zr", "4c", 0.1755, 0.25, 0.125], ["Si", "4c", 0.0428, 0.25, 0.637]], "relaxed_in": "r²SCAN", "starting_structure": "a calculated one from the Materials Project"}, "values": {"replaces": "Si", "heat_of_solution_from_its_element_eV": -1.62, "chemical_potential_of_the_replaced_atom_for_that_heat_from_its_element_eV": -1.24, "heat_of_solution_at_saturation_eV": 0.77, "change_of_volume_Å3_per_solute_atom": -2.3}, "ground_state": {"method": "r²SCAN", "program": "dft", "energy_above_hull_meV_per_atom": 0, "magnetic_order": "none"}, "notes_on_the_results": {"notes": ["Its heat of solution on Si is −1.62 eV, counted from black P (space group Cmce; measured enthalpies usually start from red P or else from white P, which lies higher), so dissolving it gives off heat. That is for the growth of the host that favours the solute most, with a chemical potential, counted from the element at 0 K, of −1.24 eV for Si, in equilibrium with solid Zr₅Si₄ from the Materials Project. The heat would be 1.94 eV on Zr, in the growth that favours each. So those differences needn't be site preferences. The P prefers the site of Si to that of Zr by 4.78 eV where the host is grown poorest in Si, and the site of Si to that of Zr by 2.33 eV where it is poorest in Zr. At saturation the heat on Si is 0.77 eV, with chemical potentials, counted from the elements at 0 K, of −1.17 eV for P and −0.01 eV for Si, in equilibrium with solid ZrP from the Materials Project. The higher the heat at saturation, the less dissolves.", "With the P on Si, relaxing moves the nearest atoms: 2 Si by 0.04 Å outwards; 7 Zr by 0.03 Å inwards on average. The P ends 0.03 Å off the site, and as nearest neighbours has 2 Si at 2.53 Å and 7 Zr at 2.69 to 2.92 Å. By the cell's stress and the host's bulk modulus, each atom of P would shrink the crystal by 2.3 Å³, or 13% of a mean atom's volume. This state has no moments, and no run started with one on the solute.", "On Zr the P would change the volume by +2.0 Å³, ends 0.90 Å off the site, and has 1 Si at 2.18 Å.", "No site between the atoms was calculated. Each cell was relaxed again after the P had been pushed 0.3 Å off its place, so that no symmetry could hold it. That gained no more than 0.02 eV. A lower form may still have been missed. Zero-point motion and the entropy of vibrations are left out."]}, "run_times": {"this_property": ["Choice of a supercell: 2 s on 16 vCPUs (AMD EPYC).", "r²SCAN single point, 5 runs: from 52 s (8 atoms, 1,080 k-points) to 2.5 min (48 atoms, 24 k-points, spin-polarised) on 4 vCPUs, summing to 7.6 min.", "r²SCAN single point, 2 runs (48 atoms, 180 k-points): 2.3 to 6.3 min each on 16 vCPUs.", "r²SCAN relaxation in a fixed cell, 4 runs (48 atoms, 24 k-points): from 28 s (4 steps) to 2.1 min (9 steps) on 16 vCPUs, summing to 4.4 min.", "r²SCAN relaxation in a fixed cell, 2 runs (48 atoms, 24 k-points): 43 s (6 steps) and 45 s (5 steps) on 16 vCPUs (AMD EPYC).", "Together these used 4.4 vCPU-hours.", "Its runs, timed or not, include those on the perfect crystal, but not any shared ones behind its elements' energies and its competing phases."]}}